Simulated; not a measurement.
{"material": "AgMg(110) on Nb-ended NbB₂(0001) (aluminium diboride structure)", "family": "metal films on borides", "design": {"metal": "AgMg(110)", "substrate": "NbB2(0001):Nb"}, "interface": "AgMg(110) on Nb-ended NbB₂(0001) (aluminium diboride structure)", "metal_structure": "caesium chloride", "model": "A clean film on a clean face, at 0 K. It is strained to a common cell with at least six of its atoms to a layer, and never to a smaller one or a multiple of that, even where the two lattices match, so it usually meets the face at many different sites. The work of adhesion is the work to part them, or twice the metal's surface energy if that is less. The contact angle follows from it by the Young–Dupré equation.", "method": "r²SCAN+rVV10 with PAW at 450 eV, in the DFT code. The learned potential PET-MAD searched for the face's reconstruction and the film's placing, and DFT relaxed the lowest that it found, with the ceramic's lower half held and the film's outer layers rigid. There is no dipole correction. Each material's crystal and surface energy, and an insulator's band edges, were calculated once beforehand, and aren't among this design's timed runs.", "check_against_measurements": {"summary": "The work of adhesion was compared with published wetting, mostly read at second hand (Samsonov 1973, Passerone 2006 and 2007, and others). Nearly all is of liquid drops, whose works were divided by 0.78, the median ratio of the liquids' measured tensions to the calculated surface energies. On 18 pairs, changes were 1.21 J/m² off, against 1.36 for predicting none. All 18 were calculated to wet fully, though 13 were measured at over 90°, perhaps on oxidised faces. Each value is then twice the metal's surface energy, whatever the substrate. With one disputed pair, Cu on TiB₂, the method is no better than predicting no change. The height is unchecked. Those pairs are all on TiB₂, ZrB₂ and HfB₂, so the other borides are unchecked, as are films of Sb, Bi and compounds.", "properties": {"work of adhesion": {"bar": "missed, with an error in a change of 1.21 J/m² where at most 0.45 was allowed, and 55% of signs right where 80% were needed", "least_change_taken_as_resolved": "1.3 J/m²"}}}, "warnings": ["The film is perfectly ordered, and none of its elements is let gather at a face. Its contact angle is only formal."], "caution": "Some of these results are doubtful; see the notes after them.", "work_of_adhesion_J_per_m2": 2.18, "work_to_part_J_per_m2": 3.09, "work_to_part_before_sides_relax_J_per_m2": 3.34, "work_to_part_by_PET_MAD_J_per_m2": 2.83, "contact_angle_degrees": 0, "metal_surface_energy_J_per_m2": 1.09, "ceramic_surface_energy_mean_of_both_faces_J_per_m2": 3.32, "first_layer_above_highest_ceramic_atom_angstrom": 2.45, "first_layer_to_nearest_ceramic_atom": {"Ag–B": {"least_angstrom": 3.94, "mean_angstrom": 3.99}, "Ag–Nb": {"least_angstrom": 2.74, "mean_angstrom": 2.83}, "Mg–B": {"least_angstrom": 4.08, "mean_angstrom": 4.12}, "Mg–Nb": {"least_angstrom": 2.85, "mean_angstrom": 2.91}}, "in_the_top_angstrom_of_a_cell_of_the_bare_face": "1 Nb", "area_angstrom2": 74.9, "film_principal_strains": [0.0502, -0.067], "angle_as_laid_between_film_shortest_in_plane_bond_and_face_shortest_repeat_degrees": 21.1, "k_mesh": [5, 2, 1], "crystals": ["AgMg is indexed in Pm-3m, with a = 3.288 Å, as DFT relaxed it. It started from the Crystallography Open Database's entry 1509456, which PET-MAD relaxed first."], "structure_relaxed_by_PET_MAD": {"cell_angstrom": [[-0.0, 5.369, 0.0], [-13.949, -2.684, 0.0], [0.0, 0.0, 28.776]], "elements": ["B", "B", "B", "B", "B", "B", "B", "B", "B", "B", "B", "B", "B", "B", "B", "B", "B", "B", "Nb", "Nb", "Nb", "Nb", "Nb", "Nb", "Nb", "Nb", "Nb", "B", "B", "B", "B", "B", "B", "B", "B", "B", "B", "B", "B", "B", "B", "B", "B", "B", "B", "Nb", "Nb", "Nb", "Nb", "Nb", "Nb", "Nb", "Nb", "Nb", "B", "B", "B", "B", "B", "B", "B", "B", "B", "B", "B", "B", "B", "B", "B", "B", "B", "B", "Nb", "Nb", "Nb", "Nb", "Nb", "Nb", "Nb", "Nb", "Nb", "Mg", "Mg", "Mg", "Mg", "Mg", "Ag", "Ag", "Ag", "Ag", "Ag", "Mg", "Mg", "Mg", "Mg", "Mg", "Ag", "Ag", "Ag", "Ag", "Ag", "Mg", "Mg", "Mg", "Mg", "Mg", "Ag", "Ag", "Ag", "Ag", "Ag", "Mg", "Mg", "Mg", "Mg", "Mg", "Ag", "Ag", "Ag", "Ag", "Ag"], "positions_angstrom": [[-12.399, 1.789, 5.5], [-9.299, 1.789, 5.5], [-10.849, -0.895, 5.5], [-6.2, 1.789, 5.5], [-7.75, -0.895, 5.5], [-3.1, 1.789, 5.5], [-4.65, 4.474, 5.5], [-0.0, 1.789, 5.5], [-1.55, 4.474, 5.5], [-10.849, 0.894, 5.5], [-7.749, 0.894, 5.5], [-9.299, 3.579, 5.5], [-4.65, 0.894, 5.5], [-6.199, 3.579, 5.5], [-1.55, 0.894, 5.5], [-3.1, 3.579, 5.5], [-12.399, -1.79, 5.5], [0.0, 3.579, 5.5], [-12.399, -0.0, 7.157], [-9.299, -0.0, 7.157], [-10.849, 2.684, 7.157], [-6.199, -0.0, 7.157], [-7.749, 2.684, 7.157], [-3.1, -0.0, 7.157], [-4.65, 2.684, 7.157], [-0.0, 5.368, 7.157], [-1.55, 2.684, 7.157], [-12.399, 1.79, 8.788], [-9.299, 1.79, 8.788], [-10.849, -0.895, 8.788], [-6.199, 1.79, 8.788], [-7.749, -0.895, 8.788], [-3.1, 1.79, 8.788], [-4.65, -0.895, 8.788], [0.0, 1.79, 8.788], [-1.55, 4.474, 8.788], [-10.849, 0.895, 8.788], [-7.749, 0.895, 8.788], [-9.299, -1.79, 8.788], [-4.65, 0.895, 8.788], [-6.199, 3.579, 8.788], [-1.55, 0.895, 8.788], [-3.1, 3.579, 8.788], [-12.399, -1.79, 8.788], [0.0, 3.579, 8.788], [-12.396, 0.001, 10.462], [-9.3, -0.006, 10.469], [-10.845, 2.68, 10.467], [-6.203, 0.002, 10.465], [-7.748, 2.682, 10.47], [-3.101, 0.009, 10.453], [-4.648, 2.692, 10.461], [0.003, 0.006, 10.466], [-1.546, 2.692, 10.456], [-12.402, 1.787, 12.144], [-9.295, 1.771, 12.165], [-10.853, -0.906, 12.148], [-6.19, 1.796, 12.134], [-7.749, -0.908, 12.161], [-3.095, 1.805, 12.124], [-4.654, -0.878, 12.124], [-0.001, 1.802, 12.126], [-1.556, 4.482, 12.129], [-10.849, 0.883, 12.144], [-7.756, 0.881, 12.142], [-9.293, 3.558, 12.15], [-4.652, 0.912, 12.141], [-6.197, 3.586, 12.152], [-1.553, 0.913, 12.13], [-3.092, 3.596, 12.126], [-12.394, -1.787, 12.15], [-13.946, 0.902, 12.138], [-12.407, 0.004, 13.715], [-9.328, -0.056, 13.7], [-10.846, 2.653, 13.684], [-6.212, 0.03, 13.688], [-7.708, 2.637, 13.694], [-3.118, 0.023, 13.659], [-4.607, 2.732, 13.668], [-0.026, 5.395, 13.645], [-1.532, 2.7, 13.698], [-11.357, 4.039, 16.208], [-21.918, 3.181, 16.208], [-13.297, 1.596, 16.161], [-16.238, 1.481, 16.189], [-19.694, 4.795, 16.219], [-14.121, 4.324, 16.074], [-10.625, 6.581, 16.137], [-16.998, 4.224, 16.079], [-18.921, 1.998, 16.098], [-22.67, 0.64, 16.157], [-12.3, 5.839, 18.67], [-9.674, 2.291, 18.615], [-15.298, 4.412, 18.548], [-18.03, 2.966, 18.58], [-20.777, 1.27, 18.491], [-12.563, 3.176, 18.547], [-9.564, 4.97, 18.467], [-15.068, 1.698, 18.67], [-17.989, 5.666, 18.45], [-20.818, 3.955, 18.683], [-11.019, 4.16, 20.952], [-22.178, 3.086, 20.952], [-13.809, 2.549, 20.952], [-16.599, 0.938, 20.952], [-19.388, 4.697, 20.952], [-13.809, 5.234, 20.952], [-11.019, 6.844, 20.952], [-16.599, 3.623, 20.952], [-19.388, 2.012, 20.952], [-22.178, 0.402, 20.952], [-12.414, 6.039, 23.276], [-9.624, 2.281, 23.276], [-15.204, 4.428, 23.276], [-17.994, 2.818, 23.276], [-20.783, 1.207, 23.276], [-12.414, 3.354, 23.276], [-9.624, 4.965, 23.276], [-15.204, 1.744, 23.276], [-17.994, 5.502, 23.276], [-20.783, 3.891, 23.276]]}, "structure_relaxed_by_DFT": {"cell_angstrom": [[-0.0, 5.369, 0.0], [-13.949, -2.684, 0.0], [0.0, 0.0, 28.776]], "elements": ["B", "B", "B", "B", "B", "B", "B", "B", "B", "B", "B", "B", "B", "B", "B", "B", "B", "B", "Nb", "Nb", "Nb", "Nb", "Nb", "Nb", "Nb", "Nb", "Nb", "B", "B", "B", "B", "B", "B", "B", "B", "B", "B", "B", "B", "B", "B", "B", "B", "B", "B", "Nb", "Nb", "Nb", "Nb", "Nb", "Nb", "Nb", "Nb", "Nb", "B", "B", "B", "B", "B", "B", "B", "B", "B", "B", "B", "B", "B", "B", "B", "B", "B", "B", "Nb", "Nb", "Nb", "Nb", "Nb", "Nb", "Nb", "Nb", "Nb", "Mg", "Mg", "Mg", "Mg", "Mg", "Ag", "Ag", "Ag", "Ag", "Ag", "Mg", "Mg", "Mg", "Mg", "Mg", "Ag", "Ag", "Ag", "Ag", "Ag", "Mg", "Mg", "Mg", "Mg", "Mg", "Ag", "Ag", "Ag", "Ag", "Ag", "Mg", "Mg", "Mg", "Mg", "Mg", "Ag", "Ag", "Ag", "Ag", "Ag"], "positions_angstrom": [[-12.399, 1.789, 5.5], [-9.299, 1.789, 5.5], [-10.849, -0.895, 5.5], [-6.2, 1.789, 5.5], [-7.75, -0.895, 5.5], [-3.1, 1.789, 5.5], [-4.65, 4.474, 5.5], [-0.0, 1.789, 5.5], [-1.55, 4.474, 5.5], [-10.849, 0.894, 5.5], [-7.749, 0.894, 5.5], [-9.299, 3.579, 5.5], [-4.65, 0.894, 5.5], [-6.199, 3.579, 5.5], [-1.55, 0.894, 5.5], [-3.1, 3.579, 5.5], [-12.399, -1.79, 5.5], [0.0, 3.579, 5.5], [-12.399, -0.0, 7.157], [-9.299, -0.0, 7.157], [-10.849, 2.684, 7.157], [-6.199, -0.0, 7.157], [-7.749, 2.684, 7.157], [-3.1, -0.0, 7.157], [-4.65, 2.684, 7.157], [0.0, 5.368, 7.157], [-1.55, 2.684, 7.157], [-12.399, 1.79, 8.788], [-9.299, 1.79, 8.788], [-10.849, -0.895, 8.788], [-6.199, 1.79, 8.788], [-7.749, -0.895, 8.788], [-3.1, 1.79, 8.788], [-4.65, -0.895, 8.788], [0.0, 1.79, 8.788], [-1.55, 4.474, 8.788], [-10.849, 0.895, 8.788], [-7.749, 0.895, 8.788], [-9.299, -1.79, 8.788], [-4.65, 0.895, 8.788], [-6.199, 3.579, 8.788], [-1.55, 0.895, 8.788], [-3.1, 3.579, 8.788], [-12.399, -1.79, 8.788], [0.0, 3.579, 8.788], [-12.398, -0.004, 10.442], [-9.3, -0.004, 10.451], [-10.848, 2.682, 10.448], [-6.202, -0.001, 10.45], [-7.749, 2.68, 10.453], [-3.104, 0.003, 10.44], [-4.651, 2.683, 10.446], [-0.0, -0.0, 10.437], [-1.551, 2.685, 10.439], [-12.405, 1.783, 12.113], [-9.295, 1.772, 12.139], [-10.857, -0.907, 12.112], [-6.192, 1.791, 12.119], [-7.753, -0.908, 12.137], [-3.094, 1.797, 12.104], [-4.657, -0.885, 12.109], [-0.002, 1.794, 12.098], [-1.555, 4.478, 12.098], [-10.852, 0.882, 12.112], [-7.759, 0.881, 12.122], [-9.295, 3.559, 12.127], [-4.656, 0.904, 12.124], [-6.2, 3.579, 12.132], [-1.552, 0.904, 12.101], [-3.092, 3.588, 12.094], [-12.398, -1.793, 12.116], [-13.945, 0.898, 12.101], [-12.407, -0.004, 13.658], [-9.344, -0.051, 13.658], [-10.85, 2.659, 13.636], [-6.223, 0.02, 13.66], [-7.715, 2.642, 13.67], [-3.114, 0.007, 13.617], [-4.594, 2.724, 13.63], [-0.027, 5.384, 13.598], [-1.529, 2.699, 13.65], [-11.356, 4.051, 16.172], [-21.937, 3.213, 16.179], [-13.318, 1.549, 16.124], [-16.278, 1.421, 16.172], [-19.676, 4.77, 16.194], [-14.144, 4.274, 16.029], [-10.632, 6.61, 16.098], [-16.987, 4.177, 16.038], [-18.966, 1.988, 16.077], [-22.658, 0.667, 16.128], [-12.296, 5.83, 18.613], [-9.686, 2.307, 18.553], [-15.305, 4.469, 18.494], [-18.006, 2.949, 18.53], [-20.776, 1.271, 18.413], [-12.566, 3.165, 18.489], [-9.567, 4.986, 18.449], [-15.082, 1.755, 18.618], [-17.994, 5.648, 18.413], [-20.815, 3.955, 18.643], [-11.014, 4.161, 20.882], [-22.173, 3.087, 20.882], [-13.804, 2.55, 20.882], [-16.593, 0.939, 20.882], [-19.383, 4.698, 20.882], [-13.804, 5.234, 20.882], [-11.014, 6.845, 20.882], [-16.593, 3.624, 20.882], [-19.383, 2.013, 20.882], [-22.173, 0.402, 20.882], [-12.409, 6.04, 23.207], [-9.619, 2.282, 23.207], [-15.198, 4.429, 23.207], [-17.988, 2.818, 23.207], [-20.778, 1.208, 23.207], [-12.409, 3.355, 23.207], [-9.619, 4.966, 23.207], [-15.198, 1.745, 23.207], [-17.988, 5.503, 23.207], [-20.778, 3.892, 23.207]]}, "work_of_adhesion_is_capped": "The calculated work to part is larger than the metal's own work of cohesion, so the work of adhesion is the latter. The work to part is the interface's, and a margin of under about 0.1 J/m² doesn't settle which would break first.", "notes_on_the_results": {"warnings": ["The first layer's atoms have moved sideways against one another by 0.6 Å in rms, so that layer has turned or rearranged under the rest of the film, and the results are for that structure. In PET-MAD this placing takes 2.83 J/m² to part, against a median of 2.82 for all 16."]}, "run_times": ["search of a film's placings with PET-MAD (121 atoms): 149 s on 16 vCPUs (AMD EPYC).", "r²SCAN+rVV10 relaxation of a slab, 5 runs (40 to 121 atoms): 26 to 335 s each on 16 vCPUs (AMD EPYC, Intel Xeon)."]}